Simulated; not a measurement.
{"molecule": "Sr(allyl)", "what": "The cross section and rate for the ionisation of (allyl)strontium by electrons, with its polarisability, in the gas", "formula": "C3H5Sr", "ligands": {"allyl": "allyl"}, "about": "Each species is calculated as one molecule in vacuum, in its lowest form found. Molecules are chosen to fill series, and some have never been made.", "series": ["The ions of M(allyl), in the gas", "The ions of SrX, in the gas"], "method": {"structure": "The lowest form found of the neutral, a doublet, from starts that the learned potential OrbMol-v2 proposed. It was relaxed in ωB97X-D3(BJ), in PySCF.", "cross_section": "The binary-encounter-Bethe (BEB) model of Kim and Rudd (Phys. Rev. A 50, 3954), a formula with no fitted constant, on the binding and kinetic energies of Hartree–Fock orbitals from PySCF 2.15.1. Those are in def2-TZVP. The level with the largest share (93%) of the orbital that ωB97X-D3(BJ)'s ion lacks is moved to ωB97M-V's vertical ionisation energy, as is any that lies above that, and the others keep Hartree–Fock's energies, which are often too deep. The rates depend strongly on those levels, so they're rougher than the peak. It's the total over all the ions that a collision gives, but leaves out excitation followed by autoionisation. Orbitals of like energies are listed together. Atoms beyond Ne have that basis uncontracted, and SBKJC core potentials, after Huo and Kim (Chem. Phys. Lett. 319, 576). Ionisation from those cores is left out.", "on_G₀W₀'s_levels": "The same sum, on ωB97X-D3(BJ)'s orbitals in that basis, with their binding energies from PySCF's G₀W₀ (density-fitted, by analytic continuation), and with no level moved. Each estimates a band of the photoelectron spectrum, without spin–orbit coupling, though beyond about 20 eV a real band often breaks up into satellites. Levels that DFT puts deeper than 40 eV only keep DFT's energies, and are marked so. A level's make-up is Löwdin's, in the free atoms' orbitals. Each spin has levels of its own, which only roughly stand for the ion's multiplets.", "dipole_and_polarisability": "ωB97M-V without its VV10 term, in PySCF, with all electrons in x2c-TZVPPall and diffuse functions. The polarisability is the electronic part alone, from the dipole in small static fields."}, "checks_against_measurements": ["On 13 measured peak cross sections of main-group molecules (etchants, CO2 and halides of Si, Ga, Ge and Sn), BEB on Hartree–Fock's levels is off by a mean of 1.54 Å² (20.6%), and it misses the limits that were set beforehand (20% in values, 50% in their differences, and 85% of those with the right sign). Its mean signed error is -9.8%, and its largest is 3.71 Å². Its differences between related molecules are 38% off, and 10 of the 11 that are clearly not zero have the right sign. On those 13, BEB on G₀W₀'s levels is off by 22.7%, and misses the limits too. On 7 more (alcohols, oxides of nitrogen and C2H2), which are too few to judge, the two are off by 12.5% and 20.6%, or 16.1% and 19.5% with a rough value for SiMe4.", "The rates, and the cross sections away from the peak, aren't checked.", "On 240 measured photoelectron bands up to 20 eV, of 50 small closed-shell molecules with no metal (matched in order), G₀W₀ is off by a mean of 0.24 eV (1.6%) and at most 1.0 eV, which passes the limit of 3% that was set beforehand. On 58 measured first bands of closed shells, many with heavy atoms, G₀W₀ is off by a mean of 0.15 eV (1.3%) and at most 0.5 eV, which passes the limit of 3% that was set beforehand. Radicals' aren't checked.", "On 16 measured polarisabilities (of hydrides, halides, three metallocenes and OsO4), ωB97M-V is off by a mean of 0.31 Å³ (3.6%), which passes the limit of 6% that was set beforehand, as do its trends. It had no case like this one, so this counts as unchecked."], "vertical_ionisation_energy_eV": {"ωB97M-V": 4.92, "PBE0-D3(BJ)": 5.03, "r²SCAN-D4": 4.97, "B2GP-PLYP-D3(BJ)": 5.04, "CCSD(T)": 5.06}, "Hartree–Fock_orbitals_[binding_eV,kinetic_eV,electrons]": [[5.0, 3.1, 1, "moved to the ionisation energy"], [7.4, 26.1, 2], [11.8, 25.1, 2], [13.4, 29.1, 2], [14.0, 31.3, 2], [15.6, 31.5, 2], [17.2, 27.2, 2], [20.2, 31.5, 2], [24.4, 37.6, 2], [28.8, 39.2, 2], [304.9, 435.9, 6]], "BEB_cross_section_Å²": {"8 eV": 3.08, "10 eV": 4.8, "12 eV": 6.01, "15 eV": 7.6, "20 eV": 9.8, "30 eV": 12.3, "50 eV": 13.4, "70 eV": 13.0, "100 eV": 11.8, "200 eV": 8.62, "500 eV": 4.78, "1000 eV": 2.84}, "its_peak": {"eV": 50, "Å²": 13.4}, "BEB_rate_coefficient_for_Maxwellian_electrons_m³_per_s": {"kT = 2 eV": {"value": 6.8e-15, "with_the_methods'_highest_and_lowest_ionisation_energies": [6.1e-15, 6.8e-15]}, "kT = 3 eV": {"value": 2.1e-14, "with_the_methods'_highest_and_lowest_ionisation_energies": [1.9e-14, 2.1e-14]}, "kT = 5 eV": {"value": 6e-14, "with_the_methods'_highest_and_lowest_ionisation_energies": [5.7e-14, 6e-14]}, "kT = 10 eV": {"value": 1.6e-13, "with_the_methods'_highest_and_lowest_ionisation_energies": [1.6e-13, 1.6e-13]}}, "on_G₀W₀'s_levels": {"G₀W₀_levels_[binding_eV,kinetic_eV,electrons,make-up]": [[5.3, 3.5, 1, "85% Sr 5s"], [7.3, 27.5, 2, "94% C 2p"], [11.0, 26.9, 2, "88% C 2p"], [12.4, 29.3, 2, "58% C 2p, 38% H 1s"], [12.9, 32.6, 2, "66% C 2p, 32% H 1s"], [14.3, 31.4, 2, "70% C 2p, 26% H 1s"], [15.7, 27.7, 2, "64% C 2p, 28% H 1s"], [18.1, 31.9, 2, "38% C 2p, 34% H 1s"], [21.0, 38.3, 2, "48% C 2s, 26% C 2p"], [24.5, 39.9, 2, "68% C 2s"], [278.9, 435.4, 6, "99% C 1s", "DFT's"]], "BEB_cross_section_Å²": {"8 eV": 2.39, "10 eV": 4.03, "12 eV": 5.32, "15 eV": 7.2, "20 eV": 9.81, "30 eV": 12.7, "50 eV": 14.2, "70 eV": 13.8, "100 eV": 12.6, "200 eV": 9.19, "500 eV": 5.1, "1000 eV": 3.02}, "its_peak": {"eV": 51, "Å²": 14.2}, "BEB_rate_coefficient_for_Maxwellian_electrons_m³_per_s": {"kT = 2 eV": 5.2e-15, "kT = 3 eV": 1.8e-14, "kT = 5 eV": 5.5e-14, "kT = 10 eV": 1.6e-13}, "agreement": "Its first level, at 5.27 eV, is 7% above ωB97M-V's vertical ionisation energy. Its peak is 6% above that on Hartree–Fock's levels, and its rate at kT = 3 eV is 16% below theirs."}, "in_ωB97M-V": {"dipole_moment_D": 1.51, "mean_polarisability_Å³": 29.6}, "atoms_in_ωB97X-D3(BJ)_Å": "Sr 0.000 0.000 0.000; C -0.734 2.034 -1.575; C 0.646 2.184 -1.460; C 1.613 1.225 -1.747; H -1.130 1.321 -2.301; H -1.394 2.854 -1.320; H 0.988 3.056 -0.898; H 2.664 1.455 -1.619; H 1.389 0.452 -2.486", "run_times": ["ωB97X-D3(BJ) relaxations of a neutral species, with its vibrations, and its single points in four functionals and with spin–orbit coupling, and its ions at that structure, its Hartree–Fock orbitals and its dipole in small fields, in PySCF (9 atoms): 588 s on 4 vCPUs (AMD EPYC).", "ωB97X-D3(BJ) single points of a neutral and its cation, with the neutral's Hartree–Fock orbitals and G0W0 levels, in PySCF (9 atoms): 32 s on 4 vCPUs (AMD EPYC)."]}